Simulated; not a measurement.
{"formula": "CuMn2O5", "space_group": "Cc", "property": "magnetic ground state among collinear orders", "method": {"name": "r²SCAN+U (U = 1.7 eV on Mn)", "program": "dft", "known_error": "On oxides and halides with a U in our tests, it told rightly whether a magnet has a net moment or is an antiferromagnet in 158 of 184, missed measured ordered moments by 0.3 μB on average, and gave an order to 10 of 11 that really have none. Its competing phases and elements may have used one too. Put on one zero, their energies agreed within 0.13 meV per atom in nine of ten, but about one magnetic run in fifty ended in another state."}, "notes": ["The moments are spins alone, and a site's is that within a sphere whose radius is about 0.4 of its atom's shortest bond.", "A label such as Mn1 counts that element's sites, in the structure's order.", "The polarisation is averaged over about 0.1 eV.", "r²SCAN binds monovalent Cu in oxides too weakly against divalent Cu and the metal, by about 0.1 eV for each Cu atom in our test against measurement. So it makes Cu₂O unstable against CuO and Cu, though the real one is stable."], "caution": "Some of these results are doubtful; see the notes after them.", "structure": {"cell": {"a": 9.873, "b": 4.883, "c": 6.855, "beta": 110.97}, "sites": [["Cu", "4a", 0, 0.0179, 0], ["Mn", "4a", 0.142, 0.4948, 0.7335], ["Mn", "4a", 0.2672, 0.0065, 0.9556], ["O", "4a", 0.0748, 0.1609, 0.7966], ["O", "4a", 0.1451, 0.3125, 0.482], ["O", "4a", 0.2456, 0.1769, 0.2012], ["O", "4a", 0.3215, 0.3307, 0.8788], ["O", "4a", 0.453, 0.1407, 0.5893]], "relaxed_in": "r²SCAN+U (U = 1.7 eV on Mn)", "starting_structure": "a calculated one from the Open Quantum Materials Database"}, "values": {"magnetic_order": "ferrimagnetic", "kind_of_order_is_decided_in_this_method": true, "net_moment_μB_per_formula_unit": 5.0, "magnetisation_T": 0.76, "site_moments_μB": {"Cu": -0.7, "Mn1": 2.72, "Mn2": 2.66, "O5": -0.12, "O1": -0.18, "O4": -0.08, "O2": -0.13, "O3": -0.06}, "spin_polarisation_at_fermi_level_percent": 100, "whole_band_gap_of_the_insulating_spin_eV": 2.37, "list_of_orders": [{"order": "parallel spins on Mn1 and Mn2 with Cu opposed", "energy_meV_per_magnetic_atom": 0}, {"order": "spins opposed in none of the Mn1–Mn2 pairs at 2.86 Å, half of the Mn1–Mn1 pairs at 3.43 Å, half of the Mn1–Mn2 pairs at 3.50 Å and half at 3.58 Å", "energy_meV_per_magnetic_atom": 15.5}, {"order": "spins opposed in half of the Mn1–Mn2 pairs at 2.86 Å, all of the Mn1–Mn1 pairs at 3.43 Å, half of the Mn1–Mn2 pairs at 3.50 Å and half at 3.58 Å", "energy_meV_per_magnetic_atom": 24}, {"order": "spins opposed in all of the Mn1–Mn2 pairs at 2.86 Å, none of the Mn1–Mn1 pairs at 3.43 Å, all of the Mn1–Mn2 pairs at 3.50 Å and all at 3.58 Å", "energy_meV_per_magnetic_atom": 37}]}, "ground_state": {"method": "r²SCAN+U", "program": "dft", "energy_above_hull_meV_per_atom": 57}, "notes_on_the_results": {"notes": ["By their coarse meshes of k-points, the list's energies can be several meV off.", "The crystal's relaxation began in space group C2/c with 16 atoms in the primitive cell, and didn't keep that symmetry.", "Spins are opposed in all of the Cu–Mn2 pairs at 2.76 Å and in none of the Mn1–Mn2 pairs at 2.86 Å.", "This is the lowest state found from 58 collinear starts. The list's distances and energies, per Cu or Mn atom, are from rougher runs with fewer k-points, on one structure close to the final one. The list leaves out further states, from +24 up.", "Parallel spins gain 72 meV per Cu or Mn atom by a distortion that changes the crystal's symmetry, to which an opposed order led.", "The electrons with a U may settle in several states, and this is the lowest that a search found in this cell.", "It is a half-metal, with its gap in the minority spin.", "The crystal comes out as a metal with its U, which suits insulators: a U favours moments, and an order of charges or orbitals that would open a gap can be missed."]}}